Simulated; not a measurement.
{"formula": "CrGeIrO6", "space_group": "P4_2nm", "property": "effective masses", "method": {"name": "r²SCAN+U without spin–orbit coupling or phonons, as the bare bands' conductivity masses, averaged over each edge's carriers at 300 K", "program": "The DFT code and BoltzTraP2 26.3.1", "known_error": "We have no test on magnets, whose masses depend strongly on the functional and the U."}, "notes": ["A carrier's mass is the harmonic mean over directions.", "The distance to the next band is the least at one k-point, among the states within 0.1 eV of the edge.", "A density-of-states mass is that of one band with both spins which would hold as many carriers.", "Spin–orbit coupling on its heavy atoms can change the masses markedly.", "The moments are held in their order, which a real crystal may have lost at 300 K. Another order, even of nearly the same energy, can halve or double a heavy mass.", "These masses can depend strongly on the U, and with the same U two codes differed by a quarter in one of our tests. Real carriers in such a crystal may hop as small polarons, which are left out.", "Coordinates of k are in the reciprocal axes of the conventional cell.", "The remaining notes are on the crystal's structure and ground state.", "The ground state's two gaps alone don't show whether spin–orbit coupling has inverted the bands.", "The magnetic orders were compared without spin–orbit coupling, which is strong on Ir, and can change which is lowest.", "r²SCAN+U can choose the wrong magnetic order, or give one to a crystal that really has none."], "caution": "Some of these results are doubtful; see the notes after them.", "structure": {"cell": {"a": 4.46, "c": 9.004}, "sites": [["Cr", "2a", 0, 0, 0], ["Ge", "2a", 0, 0, 0.3317], ["Ir", "2a", 0, 0, 0.6654], ["O", "4c", 0.192, 0.192, 0.4948], ["O", "4c", 0.192, 0.192, 0.1698], ["O", "4c", 0.1992, 0.1992, 0.8352]], "relaxed_in": "r²SCAN+U (U = 1 eV on Cr)", "starting_structure": "a calculated one from the Alexandria database"}, "values": {"electron_mass_mₑ": 0.92, "electron_masses_by_direction_mₑ": {"in the ab plane": 0.66, "along c": 4.1}, "electron_density_of_states_mass_mₑ": 1.2, "effective_density_of_conduction_states_at_300_K_per_cm3": 3.5e+19, "conduction_bottom_at": "M", "distance_to_the_next_conduction_band_of_its_spin_eV": 0.0, "distance_to_the_conduction_bottom_of_the_other_spin_eV": 2.52, "hole_mass_mₑ": 1.3, "hole_masses_by_direction_mₑ": {"in the ab plane": 0.92, "along c": 6.9}, "hole_density_of_states_mass_mₑ": 3.8, "effective_density_of_valence_states_at_300_K_per_cm3": 1.9e+20, "valence_top_at": "near k = (0.37, 0.37, 0)", "distance_to_the_next_valence_band_of_its_spin_eV": 0.0, "distance_to_the_valence_top_of_the_other_spin_eV": 0.06}, "ground_state": {"method": "r²SCAN+U", "program": "dft", "energy_above_hull_meV_per_atom": 18, "magnetic_order": "ferrimagnetic"}, "notes_on_the_results": {"notes": ["Two bands of one spin meet at the conduction bottom, to within 5 meV.", "The valence band comes within 0.02 eV of its top at M too.", "HSE06 puts the valence top at A, so the holes' masses may differ from these.", "The gap of these bands, 0.12 eV, is well under HSE06's, 0.91, but HSE06 can overstate the gaps of such compounds, so either may be the nearer.", "The real crystal may be a metal, without these band edges.", "The remaining notes are on the crystal's structure and ground state.", "The crystal has moments on Ir, which has no U, and in our tests on such compounds so narrow a gap in r²SCAN+U was typically a seventh of HSE06's."]}, "run_times": {"this_property": ["r²SCAN+U single point with band energies, 7 runs (18 atoms, 512 k-points, spin-polarised): from 18 s (bands at 2 k-points) to 98 s (bands at 320 k-points) on 16 vCPUs (AMD EPYC), summing to 6.1 min.", "BoltzTraP2, band interpolation and Boltzmann transport (18 atoms, 8 bands, 672 irreducible k-points): 24 s on 4 vCPUs (AMD EPYC).", "Together these used 99 vCPU-minutes."]}}